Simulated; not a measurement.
{"formula": "Hf5ZnIn4", "space_group": "P4/mmm", "property": "Bader charges", "method": {"name": "r²SCAN, with Bader's analysis of the density", "program": "our DFT code", "known_error": "In our tests on over 100 crystals, our DFT code's and VASP's mean charges of an element differed by 0.01 e in the median, and by about 0.3 e at most, in perchlorates, where our DFT code's match a calculation with all the electrons."}, "notes": ["Sites are numbered by element in the order of the structure's list, and are given only where an element's atoms differ by 0.05 e or more.", "A Bader charge is not an oxidation state: in a salt it's usually smaller, and in an alloy it also counts how the atoms share the space.", "Our own script averages the atoms' charges, and gives any maximum of the density on a bond between two like atoms of a non-metal or metalloid to those atoms.", "Electrons between the atoms, as in an electride, count as an atom's unless the density has a maximum there.", "The values leave out spin–orbit coupling."], "values": {"mean_charges_e": {"Hf": 0.83, "Zn": -1.02, "In": -0.79}, "charges_of_unlike_sites_e": {"Hf1": 0.78, "Hf2": 0.79, "Hf3": 0.9}, "mean_basin_volumes_Å3": {"Hf": 18.1, "Zn": 18.9, "In": 24.1}}, "structure": {"cell": {"a": 3.089, "c": 21.602}, "sites": [["Hf", "1a", 0, 0, 0], ["Hf", "2g", 0, 0, 0.2063], ["Hf", "2g", 0, 0, 0.4138], ["Zn", "1d", 0.5, 0.5, 0.5], ["In", "2h", 0.5, 0.5, 0.1033], ["In", "2h", 0.5, 0.5, 0.3093]], "relaxed_in": "r²SCAN", "starting_structure": "a calculated one from the Alexandria database"}, "ground_state": {"method": "r²SCAN", "program": "our DFT code", "energy_above_hull_meV_per_atom": 19, "magnetic_order": "none"}, "run_times": {"this_property": ["Our DFT code, r²SCAN single point with Bader charges (10 atoms, 512 k-points): 42 s on 4 vCPUs (AMD EPYC)."]}}